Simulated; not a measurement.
{"material": "NiPd2Te2", "space_group": "Ibam (72)", "method": "Plane-wave PAW DFT in our DFT code, on a perfect, fully ordered crystal, which may really be disordered, or stable only at another pressure or temperature. The main method, r²SCAN, relaxed it at 0 K within its space group, and searched its primitive cell for a lower electronic or magnetic state. Its Fermi surface is in r²SCAN, PBEsol, LAK (the meta-GGA of Lebeda, Aschebrock and Kümmel), HSE06 and r²SCAN with spin–orbit coupling, all from that structure and any moments, with no further search. Spin–orbit coupling is left out unless it's named. The interpolated bands were cut into sheets at a row of energies, for a thermal mean at 295 K, and Chambers's formula was summed over the electrons' semiclassical orbits on them, without magnetic breakdown. Except in any section on phonons, the scattering isn't calculated. Every state is assumed to have either the same mean free path λ or the same relaxation time, whose size then cancels from the weak-field Hall coefficient. In r²SCAN, PBEsol, LAK, HSE06 and r²SCAN with spin–orbit coupling the sheets are the program's coarser ones, since the run with the usual ones failed. The Hall tensors for assumed scattering in r²SCAN, PBEsol, LAK, HSE06 and r²SCAN with spin–orbit coupling, at 295 K, and any bands' parts of them, come instead from further runs, in which our own code summed the weak-field limit of Chambers's formula over the sheets' triangles, with no orbits. Those sheets were cut at the usual accuracy, though in LAK, HSE06 and r²SCAN with spin–orbit coupling without the program's optional refinement.", "definitions": "The Hall tensor R is that of E = (R B) × J, and is negative for electrons. Its mean is a third of its trace. The Hall density is 1/|eR|, from that mean, and counts the carriers only for a single round pocket. ρλ is the resistivity times an equal path, and its mean is that of the mean conductivity. The Hall mobility is the size of the mean R over the mean resistivity, so in an anisotropic metal it mixes directions. It's left out where the anisotropy is extreme, or puts it above the mobility for every choice of axes. The ballistic conductance is per area of the named plane. x lies along a, y in the plane of a and b, and z at right angles to both.", "tests": "Our tests, as shares of a Hall tensor's largest component (or of 0.5e-10 m³/C, if that is more), for assumed scattering: in the main method, finer meshes and sheets moved about 4,000 metals' tensors at 0 K by a median 0.3%, about one in 100 by over 10%, and the worst by 56%. Our own sum over the triangles stands in for the orbits where the usual sheets failed, where ρλ differs over tenfold between directions, or where the tensors at 0 and 295 K lie very far apart. In PBEsol, VASP with BoltzTraP2 repeated 131 cells of up to 8 atoms within a median 2.5% for equal paths and 5% for equal times, though a tenth were over about 20% off, and the worst 73%. The finer settings moved the mean transverse magnetoresistance at 100 T nm by a median 0.3% of itself and up to 20%, where it's over 0.001%. HSE06's k-mesh is twice as coarse as the others', and neither it nor the phonons' meshes were tested.", "lab_check": "Our Hall coefficients missed their lab check, which was fixed beforehand for equal paths. In 15 nonmagnetic compounds at room temperature, two of them silicides and none an aluminide, the main method's differed from the measured ones by a median 59%, with one sign wrong, and 5 of 14 elements' signs were wrong too. For equal times the compounds' differed by 57%, with no sign wrong. With the phonons' own scattering they differed by 39%, with no sign wrong, in the 14 that gave a value. Most of the measurements are of films or were read off figures, and three doubtful ones were left out. Other studies of three of our worst misses, which we looked for only afterwards, differ from those used by up to tenfold and lie nearer to ours, so these figures may overstate our errors up to twofold.", "doubts": ["Some of these results are doubtful; see the notes after them."], "with_the_phonons'_scattering": "Its phonons weren't calculated, so its stability is unchecked too.", "Hall_coefficient_at_295_K_for_assumed_scattering_1e-10_m3_C": {"r²SCAN": {"equal_mean_free_paths": {"field along a": 2.68, "field along b": -3.68, "field along c": -1.35, "mean": -0.785}, "equal_relaxation_times": {"field along a": 6.92, "field along b": -2.31, "field along c": 0.467, "mean": 1.69}}, "PBEsol": {"equal_mean_free_paths": {"field along a": 3.56, "field along b": -2.9, "field along c": -2.1, "mean": -0.481}, "equal_relaxation_times": {"field along a": 6.79, "field along b": -1.93, "field along c": -0.232, "mean": 1.54}}, "LAK": {"equal_mean_free_paths": {"field along a": 2.08, "field along b": -3.95, "field along c": -0.66, "mean": -0.841}, "equal_relaxation_times": {"field along a": 7.05, "field along b": -2.12, "field along c": 1.2, "mean": 2.04}}, "HSE06": {"equal_mean_free_paths": {"field along a": -0.215, "field along b": -3.88, "field along c": -0.249, "mean": -1.45}, "equal_relaxation_times": {"field along a": 5.38, "field along b": -2.09, "field along c": 1.46, "mean": 1.58}}, "r²SCAN with spin–orbit coupling": {"equal_mean_free_paths": {"field along a": 2.47, "field along b": -3.86, "field along c": -1.5, "mean": -0.964}, "equal_relaxation_times": {"field along a": 7.26, "field along b": -3.42, "field along c": 0.238, "mean": 1.36}}}, "its_mean_for_equal_paths": {"sign": "All 5 methods with a value have it negative, though they share that assumption.", "range_across_methods_1e-10_m3_C": 0.969, "as_percent_of_their_mean_size": 110.0, "equal_times_give_the_opposite_sign_in": ["r²SCAN", "PBEsol", "LAK", "HSE06", "r²SCAN with spin–orbit coupling"]}, "by_band_in_r²SCAN_for_equal_paths": {"about": "The bands near the Fermi level, upwards in energy, but for those with next to no part. Two that a screw axis sticks together on a face of the zone count as one.", "bands": [{"percent_of_the_conductivity": 1.5, "part_of_the_mean_Hall_coefficient_1e-10_m3_C": 0.786}, {"percent_of_the_conductivity": 46.6, "part_of_the_mean_Hall_coefficient_1e-10_m3_C": 5.26}, {"percent_of_the_conductivity": 45.4, "part_of_the_mean_Hall_coefficient_1e-10_m3_C": -5.42}, {"percent_of_the_conductivity": 6.5, "part_of_the_mean_Hall_coefficient_1e-10_m3_C": -1.41}]}, "magnetoresistance": {"about": "The rise of the resistivity in a field, in % and to no finer than 0.001, for equal paths. It depends only on the field times the path. A mean is over fields and currents along x, y and z. These values have no lab check.", "transverse_mean": {"r²SCAN": {"100 T nm": 4.5, "1000 T nm": 77.0}, "PBEsol": {"100 T nm": 4.4, "1000 T nm": 77.0}, "LAK": {"100 T nm": 4.4, "1000 T nm": 76.0}, "HSE06": {"100 T nm": 4.5, "1000 T nm": 79.0}, "r²SCAN with spin–orbit coupling": {"100 T nm": 3.8, "1000 T nm": 73.0}}, "longitudinal_mean": {"r²SCAN": {"100 T nm": 1.8, "1000 T nm": 28.0}, "PBEsol": {"100 T nm": 1.8, "1000 T nm": 28.0}, "LAK": {"100 T nm": 1.8, "1000 T nm": 28.0}, "HSE06": {"100 T nm": 1.9, "1000 T nm": 29.0}, "r²SCAN with spin–orbit coupling": {"100 T nm": 1.4, "1000 T nm": 26.0}}, "in_r²SCAN_at_100_T_nm": {"field along x": {"current along x": 1.6, "current along y": 5.2, "current along z": 4.8}, "field along y": {"current along x": 2.6, "current along y": 1.6, "current along z": 5.5}, "field along z": {"current along x": 2.7, "current along y": 6.0, "current along z": 2.2}}}, "Fermi_surface": {"r²SCAN": {"rho_lambda_1e-16_ohm_m2": {"along a": 17.7, "along b": 16.1, "along c": 18.2, "mean": 17.3}, "mean_speed_1e5_m_s": 4.61, "ballistic_conductance_1e15_S_m2": {"(001)": 0.419, "(100)": 0.415, "(010)": 0.432, "(110)": 0.438, "(101)": 0.417, "(011)": 0.426, "(111)": 0.426}}, "PBEsol": {"rho_lambda_1e-16_ohm_m2": {"along a": 17.5, "along b": 16.4, "along c": 18.3, "mean": 17.3}, "mean_speed_1e5_m_s": 4.6, "ballistic_conductance_1e15_S_m2": {"(001)": 0.421, "(100)": 0.417, "(010)": 0.428, "(110)": 0.439, "(101)": 0.417, "(011)": 0.424, "(111)": 0.426}}, "LAK": {"rho_lambda_1e-16_ohm_m2": {"along a": 17.6, "along b": 15.9, "along c": 17.7, "mean": 17.1}, "mean_speed_1e5_m_s": 4.47, "ballistic_conductance_1e15_S_m2": {"(001)": 0.426, "(100)": 0.417, "(010)": 0.438, "(110)": 0.44, "(101)": 0.424, "(011)": 0.435, "(111)": 0.433}}, "HSE06": {"rho_lambda_1e-16_ohm_m2": {"along a": 18.6, "along b": 15.3, "along c": 18.5, "mean": 17.3}, "mean_speed_1e5_m_s": 5.48, "ballistic_conductance_1e15_S_m2": {"(001)": 0.41, "(100)": 0.399, "(010)": 0.448, "(110)": 0.429, "(101)": 0.41, "(011)": 0.426, "(111)": 0.422}}, "r²SCAN with spin–orbit coupling": {"rho_lambda_1e-16_ohm_m2": {"along a": 18.8, "along b": 17.6, "along c": 19.7, "mean": 18.7}, "mean_speed_1e5_m_s": 4.32, "ballistic_conductance_1e15_S_m2": {"(001)": 0.386, "(100)": 0.387, "(010)": 0.4, "(110)": 0.407, "(101)": 0.388, "(011)": 0.395, "(111)": 0.397}}}, "at_0_K": {"Hall_coefficient_1e-10_m3_C": {"r²SCAN": {"equal_mean_free_paths": {"field along a": 2.1, "field along b": -5.06, "field along c": -1.6, "mean": -1.52}, "equal_relaxation_times": {"field along a": 6.95, "field along b": -2.77, "field along c": 0.318, "mean": 1.5}}}, "largest_change_of_a_component_with_finer_meshes_and_sheets_in_r²SCAN": {"equal_mean_free_paths": {"1e-10_m3_C": 0.006, "percent_of_the_largest_component": 0.1}, "equal_relaxation_times": {"1e-10_m3_C": 0.011, "percent_of_the_largest_component": 0.2}}}, "copper_calculated_likewise": {"Hall_coefficient_at_295_K_1e-10_m3_C": {"with_the_phonons'_scattering": {"r²SCAN": -0.399, "PBEsol": -0.389, "RPBE": -0.477}, "equal_mean_free_paths": {"r²SCAN": -0.357, "PBEsol": -0.358, "LAK": -0.35, "HSE06": -0.375}, "equal_relaxation_times": {"r²SCAN": -0.452, "PBEsol": -0.453, "LAK": -0.444, "HSE06": -0.472}}, "transverse_magnetoresistance_at_100_T_nm_percent": {"r²SCAN": 0.027, "PBEsol": 0.027, "LAK": 0.027, "HSE06": 0.028}}, "structure_in_r²SCAN": {"conventional_cell": {"lengths_A": [6.3615, 11.4376, 5.1325], "angles_deg": [90.0, 90.0, 90.0]}, "primitive_vectors_A": [[-3.1808, 5.7188, 2.5662], [3.1808, -5.7188, 2.5662], [3.1808, 5.7188, -2.5662]], "fractional_sites": [["Ni", 0.25, 0.25, 0.0], ["Ni", 0.75, 0.75, 0.0], ["Pd", 0.3951, 0.1322, 0.5274], ["Pd", 0.6049, 0.8678, 0.4726], ["Pd", 0.8951, 0.3678, 0.2629], ["Pd", 0.1049, 0.6322, 0.7371], ["Te", 0.1441, 0.2215, 0.3656], ["Te", 0.8559, 0.7785, 0.6344], ["Te", 0.6441, 0.2785, 0.9226], ["Te", 0.3559, 0.7215, 0.0774]]}, "notes_on_the_results": {"doubts": ["In HSE06 the program warned of a possible lower state, with a gap or unpaired spins, though true metals can get that warning too. None was searched for.", "The mean Hall coefficient's sign depends on the scattering: r²SCAN's for equal paths is the opposite of that for equal times, and so may be wrong.", "In r²SCAN its bands' parts of the mean Hall coefficient for equal paths nearly cancel, so unequal scattering could change even its sign."]}, "run_times": ["r²SCAN relaxation of the crystal, with a search for lower electronic states, in our DFT code (10 atoms): 1,363 s on 32 vCPUs (Intel Xeon).", "r²SCAN Fermi sheets at 295 K, with their orbits in a magnetic field, in our DFT code, in which at least one calculation stopped for want of memory: 292 s on 16 vCPUs (Intel Xeon).", "r²SCAN Fermi sheets at 295 K, with their orbits in a magnetic field, in our DFT code (10 atoms): 367 s on 16 vCPUs (Intel Xeon).", "r²SCAN Fermi sheets at 0 K, with their orbits in a magnetic field, in our DFT code, 2 runs (10 atoms): 208 to 387 s each on 16 vCPUs (Intel Xeon).", "PBEsol Fermi sheets at 295 K, with their orbits in a magnetic field, in our DFT code, in which at least one calculation stopped for want of memory: 161 s on 16 vCPUs (Intel Xeon).", "PBEsol Fermi sheets at 295 K, with their orbits in a magnetic field, in our DFT code (10 atoms): 144 s on 16 vCPUs (Intel Xeon).", "LAK Fermi sheets at 295 K, with their orbits in a magnetic field, in our DFT code, in which at least one calculation stopped for want of memory: 225 s on 16 vCPUs (Intel Xeon).", "LAK Fermi sheets at 295 K, with their orbits in a magnetic field, in our DFT code (10 atoms): 274 s on 16 vCPUs (Intel Xeon).", "HSE06 Fermi sheets at 295 K, with their orbits in a magnetic field, in our DFT code, in which at least one calculation stopped for want of memory: 345 s on 16 vCPUs (AMD EPYC).", "HSE06 Fermi sheets at 295 K, with their orbits in a magnetic field, in our DFT code (10 atoms): 134 s on 16 vCPUs (AMD EPYC).", "r²SCAN with spin–orbit coupling Fermi sheets at 295 K, with their orbits in a magnetic field, in our DFT code, in which at least one calculation stopped for want of memory: 534 s on 16 vCPUs (Intel Xeon).", "r²SCAN with spin–orbit coupling Fermi sheets at 295 K, with their orbits in a magnetic field, in our DFT code (10 atoms): 625 s on 16 vCPUs (Intel Xeon).", "r²SCAN Fermi sheets at 295 K, for the sum over their triangles, in our DFT code (10 atoms): 702 s on 16 vCPUs (AMD EPYC).", "PBEsol Fermi sheets at 295 K, for the sum over their triangles, in our DFT code, 2 runs (10 atoms): 58 to 676 s each on 16 vCPUs (AMD EPYC).", "LAK Fermi sheets at 295 K, for the sum over their triangles, in our DFT code (10 atoms): 87 s on 16 vCPUs (AMD EPYC).", "HSE06 Fermi sheets at 295 K, for the sum over their triangles, in our DFT code (10 atoms): 358 s on 16 vCPUs (Intel Xeon).", "r²SCAN with spin–orbit coupling Fermi sheets at 295 K, for the sum over their triangles, in our DFT code, in which at least one calculation stopped for want of memory: 410 s on 16 vCPUs (Intel Xeon).", "r²SCAN with spin–orbit coupling Fermi sheets at 295 K, for the sum over their triangles, in our DFT code (10 atoms): 127 s on 32 vCPUs (AMD EPYC)."]}